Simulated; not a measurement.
{"formula": "Sr3Pd4Bi4", "space_group": "Immm", "property": "surface energy and work function", "of": {"face": "(1 0 7)", "termination": "Pd, with Pd at 0.16 Å and 2 Bi at 0.38 Å beneath it as cut"}, "method": {"name": "r²SCAN+rVV10 on a slab", "program": "dft", "known_error": "In our r²SCAN tests, work functions were 0.2 eV too low on average and up to 0.7 (37 faces of 16 crystals), and five elements' mean surface energies within 21% of measurement; compounds' are untested."}, "notes": ["The surface stress is rough: in our test on one face of a metal, it went from 0.8 to 1.9 N/m with the mesh and the thickness.", "The cut breaks 11.9 Sr–Pd (3.46 to 3.64 Å), 9.9 Sr–Bi (3.48 to 3.65 Å), 4.0 Pd–Bi (2.68 to 2.73 Å), 2.0 Pd–Pd (3.32 Å) and 1.0 Bi–Bi (3.04 Å) bonds per nm², for the two new faces together.", "The slab is bare and stoichiometric. A learned potential (PET-OMat) chose its cut and starting positions, from which r²SCAN+rVV10 relaxed it, with its middle held. A reconstruction may have been missed, and no other thickness was tried.", "The values leave out spin–orbit coupling."], "structure": {"cell": {"a": 4.606, "b": 4.783, "c": 27.028}, "sites": [["Sr", "2a", 0, 0, 0], ["Sr", "4j", 0.5, 0, 0.3471], ["Pd", "4i", 0, 0, 0.2514], ["Pd", "4j", 0.5, 0, 0.0981], ["Bi", "4i", 0, 0, 0.4438], ["Bi", "4j", 0.5, 0, 0.1972]], "relaxed_in": "r²SCAN+rVV10", "starting_structure": "a calculated one from the Alexandria database", "slab": {"atoms": 44, "thickness_A": 11.8, "surface_cell": {"a": 4.78, "b": 21.17, "gamma": 96.5}}}, "values": {"surface_energy_J_per_m2": 0.71, "work_function_eV": 3.87, "tensile_surface_stress_averaged_over_directions_N_per_m": 0.6, "outer_atoms_move_out_from_slab_middle_A": {"Pd": -0.49}}, "ground_state": {"method": "r²SCAN+rVV10", "program": "dft", "energy_above_hull_meV_per_atom": 41, "magnetic_order": "none"}, "run_times": {"this_property": ["The learned potential PET-OMat, first guess at the structure, which DFT may not use (11 atoms): 9 s on 4 vCPUs (Intel Xeon).", "The learned potential PET-OMat, screening and relaxations of candidate slabs, 3 runs (at most 112 atoms): from 80 s (1 face) to 7.4 min (14 faces) on 16 vCPUs, summing to 11 min.", "r²SCAN+rVV10 relaxation in a fixed cell, 3 runs (16 k-points, cell with vacuum): from 2.6 min (44 atoms, 6 steps) to 3.0 min (55 atoms, 8 steps) on 16 vCPUs (Intel Xeon), summing to 8.4 min.", "r²SCAN+rVV10 single point, 6 runs: from 18 s (11 atoms, 672 k-points) to 2.8 min (55 atoms, 24 k-points, cell with vacuum) on 16 vCPUs, summing to 10 min.", "Together these used 8.0 vCPU-hours.", "These runs were for 3 cuts of its faces together."]}}